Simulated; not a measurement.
{"formula": "TlBiVCl6", "space_group": "P-31c", "property": "altermagnetism and spin splitting", "method": {"name": "r²SCAN+U+rVV10 (U = 1 eV on V)", "program": "dft", "known_error": "Its classing of a given order agreed with a second analysis for all 137 antiferromagnets in our tests, so it is as sure as the calculated order and structure."}, "notes": ["These values belong to the calculated collinear order, which may well not be the real one, and another order would have others.", "The values leave out spin–orbit coupling.", "The remaining notes are on the crystal's structure and ground state.", "In our tests on five chlorides and bromides, the gap in r²SCAN with a U was up to 1.5 eV too narrow.", "With spin–orbit coupling a gap in r²SCAN+U+rVV10 is usually too narrow, so it needn't be nearer the real one than the gap without.", "r²SCAN+U+rVV10 can choose the wrong magnetic order, or give one to a crystal that really has none."], "caution": "The crystal's structure or ground state is in some doubt; see the notes after the results.", "structure": {"cell": {"a": 6.795, "c": 13.451}, "sites": [["Tl", "2b", 0, 0, 0], ["Bi", "2c", "1/3", "2/3", 0.25], ["V", "2d", "2/3", "1/3", 0.25], ["Cl", "12i", 0.0241, 0.3826, 0.6398]], "relaxed_in": "r²SCAN+U+rVV10 (U = 1 eV on V)", "starting_structure": "a calculated one from the Alexandria database"}, "values": {"is_altermagnet": false, "largest_spin_moment_within_a_sphere_μB": 2.5}, "ground_state": {"method": "r²SCAN+U+rVV10", "program": "dft", "energy_above_hull_meV_per_atom": 40, "magnetic_order": "antiferromagnetic", "kind_of_order_is_decided_in_this_method": false}, "notes_on_the_results": {"notes": ["In the calculated order, spins are opposed in 2/3 of the V–V pairs at 6.80 Å and in 2/3 at 7.79 Å. The real crystal's pattern can be another.", "It isn't an altermagnet, since a translation takes one spin's atoms to the other's, which makes the two spins' bands the same at every k-point. None of the orders that were searched is one.", "The remaining notes are on the crystal's structure and ground state.", "The magnetic order is undecided, since the lowest states are too close to rank with confidence.", "The gap depends on the order: in r²SCAN+U+rVV10 and on the same k-points, another state, with a net moment of 3.0 μB per formula unit, has a gap that is 0.06 eV narrower.", "The ground state's band edges weren't searched for again with spin–orbit coupling, so its gap with that may be too wide."]}}